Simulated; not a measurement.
{"formula": "Pb3SnBr8", "space_group": "R-3m", "property": "refractive index and optical absorption", "method": {"name": "r²SCAN with spin–orbit coupling, by independent particles, with the shift that would give HSE06's gap without the coupling, and without excitons, local fields or phonons", "program": "dft", "known_error": "In our tests it missed 15 measured gaps of compounds of Tl, Pb or Bi by 0.4 eV on average, mostly too low, and eight refractive indices were 4% too high."}, "notes": ["Each transition is smeared by 0.1 eV, which limits how well an onset is placed.", "Local fields would lower the index and the absorption most for light polarised perpendicular to its layers. In our tests on four layered semiconductors, that index less the one within the layers was 0.2 to 0.6 too high, so a large birefringence may be half the real one, and a small one many times too small or of the wrong sign.", "In our tests on five halides of Tl or Pb, HSE06's gap with the coupling was 0.4 to 1.0 eV narrower than the measured one.", "The remaining notes are on the crystal's structure and ground state.", "Without spin–orbit coupling, the gap in r²SCAN+rVV10 of a halide of Tl or Pb is typically about 10% too narrow.", "With spin–orbit coupling a gap in r²SCAN+rVV10 is usually too narrow, so it needn't be nearer the real one than the gap without."], "structure": {"cell": {"a": 8.802, "c": 18.705}, "sites": [["Pb", "9d", 0.5, 0, 0.5], ["Sn", "3b", 0, 0, 0.5], ["Br", "6c", 0, 0, 0.2553], ["Br", "18h", 0.1645, 0.8355, 0.5882]], "relaxed_in": "r²SCAN+rVV10", "starting_structure": "a calculated one from the Alexandria database"}, "values": {"refractive_index_at_long_wavelengths": 2.26, "electronic_permittivity": 5.11, "refractive_index_at_589_nm": 2.41, "refractive_index_at_589_nm_by_polarisation": {"across c": 2.45, "along c": 2.33}, "birefringence_at_long_wavelengths": 0.1, "birefringence_at_589_nm": 0.121, "abbe_number": null, "onset_of_direct_absorption_at_1_per_μm_eV": 2.92, "onset_above_band_gap_eV": 0.44, "onset_of_direct_absorption_at_10_per_μm_eV": 3.61, "direct_absorption_at_589_nm_per_μm": 0, "efficiency_of_an_ideal_solar_cell_0.5_μm_thick_by_direct_absorption_percent": 7.3}, "ground_state": {"method": "r²SCAN+rVV10", "program": "dft", "energy_above_hull_meV_per_atom": 43, "magnetic_order": "none"}, "notes_on_the_results": {"notes": ["Every transition is moved up by 0.44 eV, which without the coupling would make the least direct gap 2.94 eV, as in HSE06. The coupling narrows r²SCAN's least direct gap by 0.42 eV, to 2.09 eV, which the shift makes 2.53 eV. It narrows r²SCAN's band gap by 0.40 eV, and the same change turns the 2.88 eV in HSE06 into 2.48 eV.", "Direct absorption that is under 1 per μm, but can still matter in a thick piece, begins at the least direct gap of 2.53 eV.", "Some polarisation reaches 1 per μm at 2.77 eV, and at 2.93 eV all of them do, a spread of 0.17 eV. By axis, it is first reached at 2.93 eV across c and 2.77 eV along c.", "Up to 10 eV, the mean ε₂, smoothed by 0.1 eV, has peaks of 7.9 at 4.9 eV, 8.1 at 5.9 eV and 1.8 at 8.5 eV.", "The mean index rises by 0.1484 from 656 to 486 nm, for an Abbe number of 9.5, which doesn't count, since the crystal absorbs at or near those wavelengths.", "Sunlight (AM1.5G) offers 6.5 mA/cm² above the band gap of 2.48 eV, of which a film 500 nm thick on a mirror, with no reflection at its front, absorbs 3.7. With only the radiative loss of a perfect absorber with that gap, a film's efficiency would be 7.3%.", "Without the coupling, by the same functional and shift, absorption would reach 1 per μm at 3.35 eV, which is 0.47 eV above its band gap of 2.88 eV; the spread between polarisations would be 0.52 eV; the index at 589 nm would be 2.32; the Abbe number would be 13.9; a film's efficiency would be 2.8%."]}, "run_times": {"this_property": ["r²SCAN single point, 2 runs (12 atoms): 7 s (98 k-points) and 9 s (3×3×3 k-mesh) on 4 vCPUs.", "r²SCAN single point with band energies, 3 runs (12 atoms, 3×3×3 k-mesh): from 9 s (bands at 36 k-points) to 27 s (bands at 28 k-points) on 4 vCPUs, summing to 46 s.", "HSE06 single point with band energies, 2 runs (12 atoms, 3×3×3 k-mesh): 13 s (bands at 1 k-point) and 15 s (bands at 3 k-points) on 16 vCPUs (AMD EPYC).", "r²SCAN+SOC single point with band energies (12 atoms, 3×3×3 k-mesh, with a search for the band edges over many further k-points): 6 s on 16 vCPUs (AMD EPYC).", "r²SCAN+SOC single point with independent-particle optics (12 atoms, 3×3×3 k-mesh, 12×12×12 k-mesh for the optics, 256 bands): 5.5 min on 16 vCPUs (AMD EPYC).", "r²SCAN single point with independent-particle optics (12 atoms, 3×3×3 k-mesh, 12×12×12 k-mesh for the optics, 128 bands): 49 s on 16 vCPUs (Intel Xeon).", "r²SCAN single point with independent-particle optics (12 atoms, 50 k-points, 128 bands, k·p interpolation between the k-points): 33 s on 4 vCPUs (AMD EPYC).", "Together these used 1.9 vCPU-hours."]}}